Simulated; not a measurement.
{"formula": "LaSeF", "space_group": "P6_3/mmc", "property": "point defect", "of": {"defect": "Se vacancy"}, "method": {"name": "HSE06 supercell at one k-point, with the atoms held where r²SCAN left them after a search in PBEsol, and corrected for its size", "program": "VASP 6.6.1, with our DFT code for the band gap and the permittivities, and pydefect 0.10.1 for the correction", "known_error": "Seven anion vacancies' levels were 0.5 eV from measured ones on average."}, "notes": ["Charges from +2 to 0 were calculated, in a supercell of 48 atoms whose images lie 11.0 Å apart. There, at one mean-value k-point, away from Γ, VASP relaxed six defect structures with PBEsol, and then, with r²SCAN, the best at each charge that the defect held. A relaxation stops, often at its first step in the second functional, once it is predicted to gain under 4 meV more in the first or 8 meV in the second, and that gain is counted. One that runs out of steps may have up to 50 meV left. The size correction (after Kumagai and Oba) uses a static permittivity of 18 to 21 by axis.", "The remaining notes are on the crystal's structure and ground state.", "The gap in r²SCAN is typically 20 to 30% too narrow, by our tests."], "caution": "Some of these results are doubtful; see the notes after them.", "structure": {"cell": {"a": 4.223, "c": 8.247}, "sites": [["La", "2c", "1/3", "2/3", 0.25], ["Se", "2a", 0, 0, 0], ["F", "2d", "1/3", "2/3", 0.75]], "relaxed_in": "r²SCAN", "starting_structure": "a calculated one from the Materials Project"}, "values": {"host_band_gap_eV": 2.63, "stable_charges": [2, 1, 0], "further_charges_may_be_stable": true, "transition_levels": [{"charges": "+2/+1", "above_valence_band_eV": 2.53, "below_conduction_band_eV": 0.1}, {"charges": "+1/0", "above_valence_band_eV": null, "below_conduction_band_eV": null}]}, "ground_state": {"method": "r²SCAN", "program": "our DFT code", "energy_above_hull_meV_per_atom": 0, "magnetic_order": "none"}, "notes_on_the_results": {"notes": ["VASP then ran HSE06 on three of the defect's structures and on the perfect cell, with the atoms held. Those are the states that were stable in r²SCAN or might become so, and the hybrid hasn't tested any other charge. The valence-band top is the perfect cell's highest level, moved by r²SCAN's step from its k-point to the true top, and the gap of 2.6 eV is HSE06's by our DFT code.", "As the Fermi level rises through the gap, the defect's charge goes from +2 to +1, then 0. (+2/+1) lies 2.53 eV above the valence-band top and 0.10 eV below the conduction-band bottom. (+1/0) isn't settled: at a charge of 0, a further electron may well be held like the one before it, but this method can't show by how much. It isn't known whether the defect can turn negative.", "Counting from the valence-band top, the study from r²SCAN's energies, in the same gap, has (+2/+1) at 2.30 eV; (+1/0) not settled.", "At a charge of +2, its 6 nearest La (at first 3.19 Å away) move about 0.15 Å outwards, and its 6 nearest F (at first 3.19 Å away) move about 0.4 Å inwards. At a charge of +1, with one unpaired electron and 76% of the atoms' spin on six La, its 6 nearest La (at first 3.19 Å away) move about 0.1 Å outwards, and its 6 nearest F (at first 3.19 Å away) move about 0.15 Å inwards.", "Much of the conduction-band bottom lies on La, whose 4f levels r²SCAN misplaces, so the defect's levels are less sure than usual.", "These further numbers aren't settled. By HSE06's own states, at +2, +1 and 0, (+1/0) lies 0.22 eV inside the conduction band.", "HSE06 often makes so wide a gap too narrow, by a few tenths of an eV or, in the widest, by over 2 eV, so levels may lie further from one edge or both than is given, and one just inside the true gap may be missed.", "The remaining notes are on the crystal's structure and ground state.", "Only estimates put some other structures of this formula higher, so one may still be lower. They rest partly on a stored DFT result in our DFT code's r²SCAN+D4, shifted by a fit to the scale of our DFT code's r²SCAN, and partly on structures that a learned potential relaxed, and DFT didn't."]}, "run_times": {"this_property": ["Our DFT code, r²SCAN single point (6 atoms, 108 k-points): 6 s on 4 vCPUs (AMD EPYC).", "Our DFT code, HSE06 single point (6 atoms, 108 k-points): 20 s on 16 vCPUs (AMD EPYC).", "Our DFT code, r²SCAN single point with band energies (6 atoms, 196 k-points, bands at 4 k-points): 6 s on 4 vCPUs (AMD EPYC).", "Our DFT code, r²SCAN DFPT Γ-point phonons, permittivity and Born charges with their ground state (6 atoms, 196 k-points, further k-points of its own for the field's response): 24 s on 16 vCPUs (AMD EPYC).", "pydefect, finite-size charge corrections, 9 runs: 2 to 3 s each on 4 vCPUs, summing to 20 s.", "Its runs, timed or not, include those on the perfect crystal, and the semilocal search for the defect's structures."]}}